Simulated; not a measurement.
{"conductor": "Re (hcp)", "space_group": "P6_3/mmc (194)", "shape": "a free-standing (0001) film", "atoms_in_the_bare_cut's_repeat": "Re8", "nominal_thickness_nm_at_r²SCAN's_lattice": 1.78, "series": ["The (0001) films of Re (hcp)", "Conductors' bare films of about 1.8 nm in thickness"], "about": "The ballistic conductance counts the channels that are open along the current, with the atoms at rest. It's the most that this perfect periodic structure could pass, with ideal contacts, and isn't a resistivity: a real line conducts far less once it's longer than a mean free path, and roughness can scatter its surface's states most.", "method": "Plane-wave PAW DFT in VASP, in r²SCAN, PBEsol, RPBE and PBEsol+SOC, at 450 eV, with the datasets Re, about 15 Å of vacuum and no dipole correction. The structure is r²SCAN's, and in PBEsol and RPBE it's scaled evenly to that method's own bulk volume, without being relaxed again. PBEsol+SOC adds spin–orbit coupling to PBEsol's converged potential, without further self-consistency. The self-consistent run, which gives the work function, has a Gaussian smearing of 0.06 eV, and k-points that span 60 Å or more. In its fixed potential we took the bands and their slopes at 1026 k-points in r²SCAN, on a mesh that is 3 times as fine near the Fermi level. Our own script then continued each level linearly across its cell of that mesh, found the chemical potential at 300 K, and averaged the number of open channels over the electrons' energies. The bulk's values are calculated likewise, along the same direction. The nominal thickness is that of a layer that holds the conductor's atoms at the bulk's mean volume for an atom. The excess energy is at 0 K, over as much of the bulk crystal as its atoms make. 1 fΩ m² is 10⁻¹⁵ Ω m², and one quantum is 77.5 µS.", "structure_found_by": "It's a flat cut through the crystal. It keeps r²SCAN's bulk lattice along its plane, in the shortest repeat. PBEsol relaxed all its atoms, both as cut and from a shaken start with no symmetry. The shaken one ended no lower, to within 5 meV, so r²SCAN then relaxed the other. Longer repeats and other packings weren't searched, so it needn't be the lowest form, and a real film might reconstruct or break up. r²SCAN's relaxation has 0.1 eV of smearing, and k-points that span 40 Å or more. With those it also tried a start with parallel moments and one with mixed signs. No moment of 0.1 μB stayed that lowers the cell by 3 meV, so the final runs start with no spin.", "tests": "Our sums gave free electrons' exact conductance within 1% in one, two and three dimensions, but they can miscount at a node or a small gap, usually upwards, unless the mesh there is very fine. Several metals' bulk conductances are within about 1% of those that a second code, our DFT code, gave by another method, and CoSi's and CuAl2's within 3%. A finer mesh moved most tested bulks' by at most about 1%. In seven films, of Cu, Ru, Mo, NiAl, MoP, CoSi and NbAs, a cutoff of 600 eV, 5 Å more vacuum, denser k-points or a finer mesh for the bands moved r²SCAN's conductance by at most 1.1%, its excess energy by 0.4% and its work function by 0.03 eV (0.7%). ", "lab_check": "The conductance hasn't been checked against measurements. The work functions missed our check, on 24 clean faces of ten elements, in films of 1.5 nm or more, against Derry, Kern and Worth's recommended values (as arXiv:1902.07811 quotes them). On average r²SCAN's were 0.28 eV (5.9%) off, PBEsol's 0.20 eV (4.2%) and RPBE's 0.41 eV (8.7%), mostly too low, where our mark was 5%. Their changes between faces were 38 to 43% off, against a mark of 35%, though about 89% had the right sign.", "results": {"r²SCAN": {"ballistic_conductance_along": {"[11-20]": {"in_quanta_of_2e2_over_h_per_nm_of_width": 23.1, "per_area_of_the_cross_section_per_fOhm_m2": 1.0, "the_bulk's_per_fOhm_m2": 1.11, "over_the_bulk's": 0.903, "quanta_with_the_chemical_potential_shifted_by_eV": {"-0.2": 30.9, "-0.1": 27.0, "+0.1": 22.1, "+0.2": 22.5}, "conductivity_over_the_bulk's_if_all_states_had_one_lifetime": 0.982}, "[1-100]": {"in_quanta_of_2e2_over_h_per_nm_of_width": 23.4, "per_area_of_the_cross_section_per_fOhm_m2": 1.02, "the_bulk's_per_fOhm_m2": 1.11, "over_the_bulk's": 0.913, "quanta_with_the_chemical_potential_shifted_by_eV": {"-0.2": 30.6, "-0.1": 27.0, "+0.1": 22.5, "+0.2": 22.9}, "conductivity_over_the_bulk's_if_all_states_had_one_lifetime": 0.982}}, "density_of_states_at_the_chemical_potential_per_eV_and_atom_of_the_conductor": 0.534, "the_bulk's_density_of_states": 0.708, "work_function_eV": 4.94, "excess_energy_eV_per_atom": 0.28, "excess_energy_per_nominal_surface_J_m2": 2.72}, "PBEsol": {"lengths_scaled_by": 0.9967, "ballistic_conductance_along": {"[11-20]": {"in_quanta_of_2e2_over_h_per_nm_of_width": 23.8, "per_area_of_the_cross_section_per_fOhm_m2": 1.04, "the_bulk's_per_fOhm_m2": 1.16, "over_the_bulk's": 0.897, "quanta_with_the_chemical_potential_shifted_by_eV": {"-0.2": 31.5, "-0.1": 27.7, "+0.1": 23.1, "+0.2": 23.8}, "conductivity_over_the_bulk's_if_all_states_had_one_lifetime": 0.988}, "[1-100]": {"in_quanta_of_2e2_over_h_per_nm_of_width": 24.2, "per_area_of_the_cross_section_per_fOhm_m2": 1.05, "the_bulk's_per_fOhm_m2": 1.16, "over_the_bulk's": 0.91, "quanta_with_the_chemical_potential_shifted_by_eV": {"-0.2": 31.2, "-0.1": 27.7, "+0.1": 23.5, "+0.2": 24.2}, "conductivity_over_the_bulk's_if_all_states_had_one_lifetime": 0.988}}, "density_of_states_at_the_chemical_potential_per_eV_and_atom_of_the_conductor": 0.568, "the_bulk's_density_of_states": 0.742, "work_function_eV": 5.02, "excess_energy_eV_per_atom": 0.301, "excess_energy_per_nominal_surface_J_m2": 2.95}, "RPBE": {"lengths_scaled_by": 1.0086, "ballistic_conductance_along": {"[11-20]": {"in_quanta_of_2e2_over_h_per_nm_of_width": 23.2, "per_area_of_the_cross_section_per_fOhm_m2": 0.998, "the_bulk's_per_fOhm_m2": 1.1, "over_the_bulk's": 0.906, "quanta_with_the_chemical_potential_shifted_by_eV": {"-0.2": 31.0, "-0.1": 27.4, "+0.1": 22.3, "+0.2": 22.9}, "conductivity_over_the_bulk's_if_all_states_had_one_lifetime": 0.987}, "[1-100]": {"in_quanta_of_2e2_over_h_per_nm_of_width": 23.5, "per_area_of_the_cross_section_per_fOhm_m2": 1.01, "the_bulk's_per_fOhm_m2": 1.1, "over_the_bulk's": 0.918, "quanta_with_the_chemical_potential_shifted_by_eV": {"-0.2": 30.8, "-0.1": 27.3, "+0.1": 22.7, "+0.2": 23.4}, "conductivity_over_the_bulk's_if_all_states_had_one_lifetime": 0.987}}, "density_of_states_at_the_chemical_potential_per_eV_and_atom_of_the_conductor": 0.592, "the_bulk's_density_of_states": 0.775, "work_function_eV": 4.74, "excess_energy_eV_per_atom": 0.251, "excess_energy_per_nominal_surface_J_m2": 2.4}, "PBEsol+SOC": {"lengths_scaled_by": 0.9967, "ballistic_conductance_along": {"[11-20]": {"in_quanta_of_2e2_over_h_per_nm_of_width": 23.1, "per_area_of_the_cross_section_per_fOhm_m2": 1.0, "the_bulk's_per_fOhm_m2": 0.973, "over_the_bulk's": 1.03, "quanta_with_the_chemical_potential_shifted_by_eV": {"-0.2": 27.6, "-0.1": 26.2, "+0.1": 21.9, "+0.2": 21.1}, "conductivity_over_the_bulk's_if_all_states_had_one_lifetime": 1.08}, "[1-100]": {"in_quanta_of_2e2_over_h_per_nm_of_width": 23.1, "per_area_of_the_cross_section_per_fOhm_m2": 1.01, "the_bulk's_per_fOhm_m2": 0.974, "over_the_bulk's": 1.03, "quanta_with_the_chemical_potential_shifted_by_eV": {"-0.2": 27.1, "-0.1": 25.9, "+0.1": 22.0, "+0.2": 21.3}, "conductivity_over_the_bulk's_if_all_states_had_one_lifetime": 1.08}}, "density_of_states_at_the_chemical_potential_per_eV_and_atom_of_the_conductor": 0.6, "the_bulk's_density_of_states": 0.667}}, "agreement_on_the_conductance_per_area": {"[11-20]": {"range_across_methods_as_percent_of_their_mean": 4, "it_is": "within 3% of the bulk's in at least one method"}, "[1-100]": {"range_across_methods_as_percent_of_their_mean": 4, "it_is": "within 3% of the bulk's in at least one method"}}, "inside_the_film": {"about": "In r²SCAN. The shares of the conductance along [11-20] weigh each state by its projections on the atoms' spheres, which favour d orbitals.", "layers": 8, "spacings_of_the_top_layers_in_the_bulk_and_here_A": [[2.231, 2.081], [2.231, 2.327], [2.231, 2.152]], "percent_of_the_conductance_by_layer_from_the_top": [["Re", 15.1], ["Re", 10.1], ["Re", 12.3], ["Re", 12.5], ["Re", 12.5], ["Re", 12.3], ["Re", 10.1], ["Re", 15.1]]}, "structure_in_r²SCAN": {"repeat_A": [[2.7583, 0.0, 0.0], [1.3791, 2.3887, 0.0]], "currents'_directions": {"[11-20]": [1.0, 0.0, 0.0], "[1-100]": [0.0, -1.0, 0.0]}, "atoms_A": [["Re", 2.758, 1.592, 7.582], ["Re", 1.379, 0.796, 9.663], ["Re", 2.758, 1.592, 11.989], ["Re", 1.379, 0.796, 14.141], ["Re", 2.758, 1.592, 16.459], ["Re", 1.379, 0.796, 18.611], ["Re", 2.758, 1.592, 20.937], ["Re", 1.379, 0.796, 23.018]]}, "run_times": ["r²SCAN relaxation of a bulk crystal, in VASP, 2 runs (2 atoms): 23 to 32 s each on 16 vCPUs (AMD EPYC).", "r²SCAN bands of a bulk crystal, in VASP (2 atoms): 216 s on 16 vCPUs (AMD EPYC).", "PBEsol relaxation of a bulk crystal, in VASP, 2 runs (2 atoms): 10 to 29 s each on 16 vCPUs (AMD EPYC).", "PBEsol bands of a bulk crystal, in VASP (2 atoms): 91 s on 16 vCPUs (Intel Xeon).", "RPBE relaxation of a bulk crystal, in VASP, 2 runs (2 atoms): 10 to 31 s each on 16 vCPUs (AMD EPYC, Intel Xeon).", "RPBE bands of a bulk crystal, in VASP (2 atoms): 67 s on 16 vCPUs (AMD EPYC).", "PBEsol bands with spin–orbit coupling of a bulk crystal, in VASP (2 atoms): 320 s on 16 vCPUs (Intel Xeon).", "PBEsol relaxation of a film, in VASP, 2 runs (8 atoms): 108 to 383 s each on 16 vCPUs (AMD EPYC).", "r²SCAN relaxation of a film, in VASP (8 atoms): 408 s on 16 vCPUs (Intel Xeon).", "r²SCAN single point of a film, in VASP, 2 runs (8 atoms): 289 to 407 s each on 16 vCPUs (AMD EPYC).", "r²SCAN bands of a film, in VASP (8 atoms): 3,408 s on 16 vCPUs (Intel Xeon).", "r²SCAN single point of a bulk crystal, in VASP (2 atoms): 23 s on 16 vCPUs (Intel Xeon).", "PBEsol bands of a film, in VASP (8 atoms): 1,093 s on 16 vCPUs (AMD EPYC).", "PBEsol single point of a bulk crystal, in VASP (2 atoms): 15 s on 16 vCPUs (Intel Xeon).", "RPBE bands of a film, in VASP (8 atoms): 1,108 s on 16 vCPUs (AMD EPYC).", "RPBE single point of a bulk crystal, in VASP (2 atoms): 13 s on 16 vCPUs (AMD EPYC).", "PBEsol bands with spin–orbit coupling of a film, in VASP (8 atoms): 8,750 s on 16 vCPUs (Intel Xeon)."]}